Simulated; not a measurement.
{"formula": "C16H18N2O3", "space_group": "P2_1", "property": "effective masses", "method": {"name": "r²SCAN+rVV10 without spin–orbit coupling or phonons, as the bare bands' conductivity masses, averaged over each edge's carriers at 300 K", "program": "The DFT code and BoltzTraP2 26.3.1"}, "notes": ["A carrier's mass is the harmonic mean over directions.", "The distance to the next band is the least at one k-point, among the states within 0.1 eV of the edge.", "A density-of-states mass gives the effective density of states at 300 K, and can lie under the conductivity mass where a band isn't parabolic.", "Values are capped at 50 mₑ. A heavier mass is only rough, and the interpolation's noise can make it far too light.", "Coordinates of k are in the reciprocal axes of the conventional cell.", "The remaining notes are on the crystal's structure and ground state.", "In a crystal of molecules, the gap in r²SCAN+rVV10 was typically 35 to 45% narrower than by G₀W₀ in our tests."], "caution": "Some of these results are doubtful; see the notes after them.", "values": {"electron_mass_mₑ": 2.9, "electron_masses_by_direction_mₑ": {"along b": 1.9, "at 15° from the normal to the bc plane": 3.2, "at 15° from c": 5.3}, "electron_density_of_states_mass_mₑ": 2.5, "effective_density_of_conduction_states_at_300_K_per_cm3": 9.7e+19, "conduction_bottom_at": "zone-boundary point k = (0, 0, 0.5)", "distance_to_the_next_conduction_band_eV": 0.08, "hole_mass_mₑ": 15, "hole_masses_by_direction_mₑ": {"along [101]": 8.4, "along b": 14, "at 28° from a": "over 50"}, "hole_density_of_states_mass_mₑ": 9.8, "effective_density_of_valence_states_at_300_K_per_cm3": 7.7e+20, "valence_top_at": "zone-boundary point k = (0, 0, 0.5)", "distance_to_the_next_valence_band_eV": 0.0}, "structure": {"cell": {"a": 6.704, "b": 8.709, "c": 11.521, "beta": 94.07}, "sites": [["C", "2a", 0.031, 0, 0.0409], ["C", "2a", 0.026, 0.2386, 0.7821], ["C", "2a", 0.0291, 0.7649, 0.6038], ["C", "2a", 0.0399, 0.6376, 0.1348], ["C", "2a", 0.1002, 0.7805, 0.3124], ["C", "2a", 0.1765, 0.2258, 0.3534], ["C", "2a", 0.19, 0.724, 0.6967], ["C", "2a", 0.2336, 0.8246, 0.7892], ["C", "2a", 0.2321, 0.5765, 0.1491], ["C", "2a", 0.2908, 0.5841, 0.6945], ["C", "2a", 0.2946, 0.7213, 0.3269], ["C", "2a", 0.3592, 0.6188, 0.2447], ["C", "2a", 0.3739, 0.7857, 0.8788], ["C", "2a", 0.4331, 0.1988, 0.5165], ["C", "2a", 0.4322, 0.5453, 0.7842], ["C", "2a", 0.4736, 0.6458, 0.8768], ["H", "2a", 0.0074, 0.3894, 0.9996], ["H", "2a", 0.0504, 0.6966, 0.5254], ["H", "2a", 0.0484, 0.8593, 0.3768], ["H", "2a", 0.0964, 0.5445, 0.9154], ["H", "2a", 0.1575, 0.9853, 0.1044], ["H", "2a", 0.1763, 0.2848, 0.7938], ["H", "2a", 0.1557, 0.9651, 0.571], ["H", "2a", 0.1566, 0.9338, 0.7897], ["H", "2a", 0.1889, 0.2796, 0.2685], ["H", "2a", 0.1903, 0.1018, 0.343], ["H", "2a", 0.2589, 0.5062, 0.6218], ["H", "2a", 0.2862, 0.4977, 0.086], ["H", "2a", 0.3822, 0.3926, 0.421], ["H", "2a", 0.3885, 0.884, 0.45], ["H", "2a", 0.4045, 0.8643, 0.9511], ["H", "2a", 0.4171, 0.117, 0.0528], ["H", "2a", 0.5104, 0.4363, 0.7817], ["H", "2a", 0.5093, 0.5725, 0.254], ["O", "2a", 0.0215, 0.9242, 0.5771], ["O", "2a", 0.0936, 0.1063, 0.9568], ["O", "2a", 0.3912, 0.0617, 0.5369], ["N", "2a", 0.3389, 0.282, 0.4306], ["N", "2a", 0.4185, 0.7763, 0.4212]], "relaxed_in": "r²SCAN+rVV10", "starting_structure": "a measured one from the Crystallography Open Database"}, "ground_state": {"method": "r²SCAN+rVV10", "program": "dft", "energy_above_hull_meV_per_atom": 166, "magnetic_order": "none"}, "notes_on_the_results": {"notes": ["Holes, whose edge lies at the zone-boundary point k = (0, 0, 0.5): 8.39 mₑ along [101], 13.7 along b and 260 at 28° from a, with a harmonic mean of 15.3. Their density-of-states mass, with all bands and valleys, is 9.76 mₑ. At the edge's own wavevector, the next band lies 0.11 eV lower. Among the states within 0.1 eV of the edge, that vertical distance falls to zero.", "The remaining notes are on the crystal's structure and ground state.", "Its volume ends 7% smaller than in the measured structure from which it began. The calculation leaves out thermal and zero-point expansion."], "on_the_method": {"known_error": "We have no test on crystals of molecules or on bands as narrow as its holes', whose masses depend strongly on the functional, and whose real carriers often hop as small polarons."}}, "run_times": {"this_property": ["r²SCAN+rVV10 single point with band energies, 5 runs (78 atoms, 18 k-points): from 16 s (bands at 32 k-points) to 3.5 min (bands at 320 k-points) on 16 vCPUs, summing to 10 min.", "BoltzTraP2, band interpolation and Boltzmann transport (78 atoms, 8 bands, 372 irreducible k-points): 4 s on 4 vCPUs (AMD EPYC).", "Together these used 2.8 vCPU-hours."]}}